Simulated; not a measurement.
{"formula": "Rb2Ba(SeO3)2", "space_group": "R-3m", "property": "spin–orbit splittings at the band edges", "method": {"name": "r²SCAN with spin–orbit coupling", "program": "dft", "known_error": "In our tests on 11 semiconductors with no atom heavier than tellurium, r²SCAN's split-off energies were typically 5% under the measured ones (in Carrier and Wei, arXiv:cond-mat/0403409), while its gaps are usually too narrow, and its spin splittings have had only one test against measurement (Sakano et al., arXiv:1205.3005)."}, "notes": ["The bands, and so the gap, were made self-consistent with spin–orbit coupling, with no atom moved.", "The crystal has an inversion, which with time reversal keeps every level twofold, so no band's spins are split.", "Coordinates of k are in the reciprocal axes of the conventional cell.", "The remaining notes are on the crystal's structure and ground state.", "The gap in r²SCAN+rVV10 is typically 20 to 30% too narrow, by our tests."], "values": {"r²SCAN_gap_without_the_coupling_eV": 4.51, "r²SCAN_gap_with_the_coupling_eV": 4.51, "valence_top_at": "Γ", "conduction_bottom_at": "zone-boundary point k = (0.5, 0, 0.5)", "valence_spin_splitting_meV": 0, "valence_spin_splitting_coefficient_α_eV_Å": 0, "conduction_spin_splitting_meV": 0, "conduction_spin_splitting_coefficient_α_eV_Å": 0}, "structure": {"cell": {"a": 6.393, "c": 24.996}, "sites": [["Rb", "6c", 0, 0, 0.2816], ["Ba", "3a", 0, 0, 0], ["Se", "6c", 0, 0, 0.4201], ["O", "18h", 0.1374, 0.8626, 0.61]], "relaxed_in": "r²SCAN+rVV10", "starting_structure": "a calculated one from the Alexandria database"}, "ground_state": {"method": "r²SCAN+rVV10", "program": "dft", "energy_above_hull_meV_per_atom": 94, "magnetic_order": "none"}, "notes_on_the_results": {"notes": ["Without the coupling, neither edge is a threefold level that lies clear of the other bands, so no split-off energy is given."]}, "run_times": {"this_property": ["r²SCAN single point, 2 runs (11 atoms): 7 s (36 k-points) and 13 s (196 k-points) on 4 vCPUs (Intel Xeon).", "r²SCAN single point with band energies, 3 runs (11 atoms, 36 k-points): from 11 s (bands at 11 k-points) to 21 s (bands at 46 k-points) on 4 vCPUs (Intel Xeon), summing to 45 s.", "r²SCAN+SOC single point with band energies (11 atoms, 36 k-points, with a search for the band edges over many further k-points): 11 s on 16 vCPUs (Intel Xeon).", "Together these used 7.3 vCPU-minutes."]}}